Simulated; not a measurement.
{"formula": "Ba2PdAl4Si3", "space_group": "P-4m2", "property": "orbital make-up of the electronic states", "method": {"name": "r²SCAN, with Löwdin's projections of the states", "program": "our DFT code", "known_error": "In our tests on 61 crystals, our DFT code and VASP agreed within 0.05 eV on a centre and 1 point on a share nine times in ten, but another choice of orbitals often changes a share by 10 to 60% of itself, and typically moves a centre by 0.1 eV, or by 0.3 for an early metal's d and 0.7 for a metal's p."}, "notes": ["Our DFT code projects the states on free atoms' orbitals, made orthogonal by Löwdin's method, and our own script averages over energy, so counts and shares are approximate.", "A shell's centre is the mean energy of the middle 80% of its filled states, over all its element's atoms, and its marks are the means around their 10% and 90% points. Its count includes its share of the bonds, so a formally empty shell has one too.", "Energies are from the Fermi level, and states are counted down to −12 eV, or −17 for Ba 5p, Al 3p and Si 3p. A shell may have gaps between its marks, so its centre is a mean and needn't be a level. Weight in a distant band can pull a mark far out, and the centre too.", "Densities of states are of both spins, and are converged to about 5%, except beside narrow peaks and in dips. Those at the Fermi level are averaged over about 0.1 eV, so beside a steep edge they take in its tail.", "The rest of the states lies in shells that aren't named, such as most elements' outer s, or in no orbital, as between the atoms. Most metals' empty p shells aren't projected on, so their neighbours' counts and shares take in part of that weight.", "The empty d shell of Ba is projected on for the shares, and not for the counts.", "The d shell of Ba is wide enough to take in part of the neighbours' states, so its weight at the Fermi level can be too high.", "These states are calculated without spin–orbit coupling, which would split Ba 5p."], "structure": {"cell": {"a": 4.481, "c": 10.694}, "sites": [["Ba", "2g", 0, 0.5, 0.2475], ["Pd", "1a", 0, 0, 0], ["Al", "1c", 0.5, 0.5, 0.5], ["Al", "1d", 0, 0, 0.5], ["Al", "2g", 0, 0.5, 0.8837], ["Si", "1b", 0.5, 0.5, 0], ["Si", "2g", 0, 0.5, 0.6245]], "relaxed_in": "r²SCAN", "starting_structure": "a calculated one from the Alexandria database"}, "values": {"filled_shells": {"Ba 5p": {"electrons_per_atom": 5.9, "centre_eV": -13.67, "lower_mark_eV": -13.9, "upper_mark_eV": -11.9}, "Pd 4d": {"electrons_per_atom": 9.4, "centre_eV": -3.4, "lower_mark_eV": -4.6, "upper_mark_eV": -2.1}, "Al 3p": {"electrons_per_atom": 2.2, "centre_eV": -3.98, "lower_mark_eV": -10.0, "upper_mark_eV": -0.6}, "Si 3p": {"electrons_per_atom": 3.2, "centre_eV": -3.49, "lower_mark_eV": -6.6, "upper_mark_eV": -1.4}}, "states_at_the_fermi_level_per_eV_per_atom": 0.27, "mean_states_per_eV_per_atom_in_ranges_from_the_fermi_level": {"−1.5 to 0 eV": 0.3, "−0.3 to 0 eV": 0.39, "0 to 0.3 eV": 0.19, "0 to 1.5 eV": 0.43}, "shares_at_the_fermi_level_percent": {"Al 3p": 30, "Ba 5d": 28, "Si 3p": 13, "Pd 4d": 5, "the rest": 24}, "states_at_the_fermi_level_per_eV_per_atom_of_its_element": {"Ba 5d": 0.37, "Pd 4d": 0.13, "Al 3p": 0.2, "Si 3p": 0.12}}, "ground_state": {"method": "r²SCAN", "program": "our DFT code", "energy_above_hull_meV_per_atom": 117, "magnetic_order": "none"}, "notes_on_the_results": {"notes": ["Within 1.5 eV of the Fermi level the density of states, per eV and atom and averaged over about 0.1 eV, is highest (0.58) at the upper end of that range. Within 1.5 eV of the Fermi level it is lowest (0.18) at +0.20 eV."]}, "run_times": {"this_property": ["Our DFT code, r²SCAN single point with density of states, 2 runs (10 atoms, 256 k-points, 1,350-point k-mesh for the density of states): 16 to 27 s each on 16 vCPUs (AMD EPYC).", "Of these, the runs added for the analysis of the shells (methods run: r²SCAN) used 4.3 vCPU-minutes.", "Of these, the runs added for the analysis of the Fermi level (methods run: r²SCAN) used 7.2 vCPU-minutes.", "A calculation may also rest on runs that weren't added for it."]}}